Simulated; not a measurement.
{"formula": "Ca2ZnRuO6", "space_group": "C2/m", "property": "magnetic ordering temperature, exchange couplings and magnons", "method": {"name": "r²SCAN linear response, with a classical Monte Carlo", "program": "The DFT code and UppASD 6.0.2"}, "notes": ["These values belong to the calculated collinear order, which may well not be the real one, and another order would have others.", "The spins are turned slightly, with all the electrons free to relax, and the energy is mapped on E = −Σ J e·e over pairs of unit vectors, so a positive J favours parallel spins.", "The Curie–Weiss temperature is much rougher than an ordering temperature, and can have the wrong sign where couplings compete.", "A coupling's neighbours are the number of such pairs that an atom of its first site has, on average.", "The remaining notes are on the crystal's structure and ground state.", "Without a U, r²SCAN can turn an insulating oxide or halide with moments into a metal.", "r²SCAN can give a metal moments that are too large, or that the real one lacks, and can choose the wrong order."], "caution": "Some of these results are doubtful; see the notes after them.", "structure": {"cell": {"a": 9.393, "b": 5.443, "c": 5.49, "beta": 125.05}, "sites": [["Ca", "4i", 0.2494, 0, 0.7319], ["Zn", "2a", 0, 0, 0], ["Ru", "2d", 0, 0.5, 0.5], ["O", "4i", 0.263, 0, 0.1643], ["O", "8j", 0.0555, 0.2551, 0.3159]], "relaxed_in": "r²SCAN", "starting_structure": "a calculated one from the Alexandria database"}, "values": {"curie_temperature_K": 194, "mean_field_temperature_K": 249, "curie_weiss_temperature_K": 249, "model_keeps_the_order": true, "magnon_bandwidth_meV": 92, "spin_wave_stiffness_meV_Å2": 284, "exchange_stiffness_pJ_per_m": 2.0, "mean_spins_with_what_they_induce_μB": {"Ru": 2.0}, "chief_couplings": [{"pair": "Ru–Ru", "distance_Å": 5.43, "neighbours": 4, "J_meV": 5.24}, {"pair": "Ru–Ru", "distance_Å": 5.44, "neighbours": 2, "J_meV": 7.41}, {"pair": "Ru–Ru", "distance_Å": 5.48, "neighbours": 4, "J_meV": 6.34}, {"pair": "Ru–Ru", "distance_Å": 5.48, "neighbours": 2, "J_meV": 2.04}, {"pair": "Ru–Ru", "distance_Å": 7.73, "neighbours": 4, "J_meV": 0.26}, {"pair": "Ru–Ru", "distance_Å": 10.89, "neighbours": 2, "J_meV": -1.33}]}, "ground_state": {"method": "r²SCAN", "program": "dft", "energy_above_hull_meV_per_atom": 45, "magnetic_order": "ferromagnetic"}, "notes_on_the_results": {"notes": ["An oxide or a halide without a gap is often a false metal, whose couplings can be far from the real crystal's.", "In this calculation it is a metal.", "All of one atom's couplings add up to: Ru +64.3 meV. The model fades them out between 12 and 24 Å, and each sum is of the faded ones, though the chief couplings are given whole.", "In the model this order is stable against every small turn, so no spiral, canting or other order lies lower.", "The magnons are from linear spin-wave theory without anisotropy. Their stiffness is the geometric mean of three principal values that run from 230 to 390 meV Å². The higher magnons would be broadened by the electrons' spin flips.", "The response is on a k-mesh of 729 points, with a smearing of 0.1 eV.", "A metal's distant couplings converge slowly. In our test on 142 metals of up to 16 atoms, by the force theorem, a k-mesh 1.5 times as fine, with the couplings faded out by 36 Å, changed the mean-field temperature by a median 1%. It changed those stiffnesses and magnon speeds that we would give as values by a median 3%, and one in ten by over 14%, and it reversed the order's stability against small turns in 9 of the metals.", "The remaining notes are on the crystal's structure and ground state.", "The ground state leaves out spin–orbit coupling, which is strong on Ru, and can change or remove the moments, and with them the order and any gap."]}, "run_times": {"this_property": ["r²SCAN single point (10 atoms, 5×5×5 k-mesh, spin-polarised, light settings): 12 s on 4 vCPUs (AMD EPYC).", "r²SCAN single point with exchange couplings (10 atoms, 9×9×9 k-mesh, spin-polarised): 3.1 min on 8 vCPUs (Intel Xeon).", "UppASD, classical Heisenberg Monte Carlo temperature scan with the model's ground state and spin waves (1 spin and 265 couplings per cell, supercells of some thousands of spins): 3.2 min on 2 vCPUs (AMD EPYC).", "Together these used 32 vCPU-minutes."]}}